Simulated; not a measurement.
{"formula": "Ni2Pd6Ag", "space_group": "P-6m2", "property": "magnetic ground state among collinear orders", "method": {"name": "r²SCAN", "program": "dft", "known_error": "On metals of V to Ni other than oxides and halides in our tests, it told rightly whether a magnet has a net moment or is an antiferromagnet in 82 of 96, made strong magnets' net moments 14% too large on average, and gave moments to 13 of 22 that have no magnetic order. Its competing phases and elements may have used any of our builds. Put on one zero, their energies agreed within 0.13 meV per atom in nine of ten, but about one magnetic run in fifty ended in another state."}, "notes": ["The moments are spins alone, and a site's is that within a sphere whose radius is about 0.4 of its atom's shortest bond.", "A label such as Pd1 counts that element's sites, in the structure's order.", "Plain r²SCAN's moments in the antiferromagnetic metals that we tested were about right where the measured ones are large, but 1 to 2 μB too high where those are about 2 μB or less. Plain r²SCAN also gives moments, small or large, to many metals that have no magnetic order."], "caution": "Some of these results are doubtful; see the notes after them.", "structure": {"cell": {"a": 2.75, "c": 20.127}, "sites": [["Ni", "2g", 0, 0, 0.3348], ["Pd", "2g", 0, 0, 0.1178], ["Pd", "2h", "1/3", "2/3", 0.2332], ["Pd", "2h", "1/3", "2/3", 0.4342], ["Ag", "1c", "1/3", "2/3", 0]], "relaxed_in": "r²SCAN", "starting_structure": "a calculated one from the Alexandria database"}, "values": {"magnetic_order": "antiferromagnetic", "kind_of_order_is_decided_in_this_method": true, "net_moment_μB_per_formula_unit": 0.0, "site_moments_μB": {"Ni": [1.18, -1.18], "Pd1": [0.07, -0.07], "Pd2": [0.22, -0.22], "Pd3": [0.22, -0.22]}, "list_of_orders": [{"order": "the ground state's order (spins opposed in none of the Ni–Ni pairs at 2.75 Å, all at 6.67 Å and none at 13.47 Å)", "energy_meV_per_magnetic_atom": -4.2}, {"order": "spins opposed in none of the Ni–Ni pairs at 2.75 Å, all at 6.67 Å and all at 13.47 Å", "energy_meV_per_magnetic_atom": -3.5}, {"order": "parallel spins", "energy_meV_per_magnetic_atom": 0}, {"order": "spins opposed in none of the Ni–Ni pairs at 2.75 Å, none at 6.67 Å and all at 13.47 Å", "energy_meV_per_magnetic_atom": 1.4}]}, "ground_state": {"method": "r²SCAN", "program": "dft", "energy_above_hull_meV_per_atom": 83}, "notes_on_the_results": {"notes": ["By their coarse meshes of k-points, the list's energies can be several meV off.", "Spins are parallel out to 5.50 Å, and opposed in all of the Ni–Ni pairs at 6.65 Å and in all at 7.19 Å. The spins form (001) layers 6.7 to 13.5 Å apart, two up and two down.", "This is the lowest state found from 11 collinear starts. The list's distances and energies, per Ni, are from rougher runs with fewer k-points, on the structure relaxed from parallel spins. With the two compared states relaxed and with the full k-points, this state lies 4.8 meV per Ni below parallel spins. The list leaves out further states, from +67 up."]}}